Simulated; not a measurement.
{"series": "Ions by the loss of Cp from RuCpH(CO)ₙ, in the gas", "what_changes": "the number of CO ligands, n", "about": "These values are gathered from the members' own records, and the series may have further members that aren't given here. A pair of members is compared in the methods that have both. The methods disagree on it if two put it in opposite orders, each by more than any stated margin, and it's otherwise too close to tell if one is within that margin. Signs are counted likewise. A percentage is null where the mean size is within the margin. Agreement between methods doesn't show that they're right.", "quantities": [{"quantity": "the threshold at 0 K of dissociative attachment, with the electron on what is lost, in eV", "methods_and_checks": ["A threshold is the least energy that an electron has to bring for the parts at rest, with no barrier or resonance calculated, and a negative one means that the step gives out energy. Single points in PySCF, in a triple-zeta basis with diffuse functions (quadruple zeta for CCSD(T)), on ωB97X-D3(BJ) structures, with a shared spin–orbit shift and, unless the value is vertical, zero-point energy. A member may never have been made. Each ion has the lowest form that any start reached. Other isomers weren't searched for, and may lie lower. Thresholds of attachment aren't checked against measurements."], "members": [{"member": "e⁻ + RuCpH → RuH + Cp⁻", "ωB97M-V": 1.97, "PBE0-D3(BJ)": 1.87, "r²SCAN-D4": 1.97, "B2GP-PLYP-D3(BJ)": 2.24, "CCSD(T)": 2.27}, {"member": "e⁻ + RuCpH(CO) → RuH(CO) + Cp⁻", "ωB97M-V": 1.97, "PBE0-D3(BJ)": 1.92, "r²SCAN-D4": 1.96, "B2GP-PLYP-D3(BJ)": 2.2, "CCSD(T)": 2.2}, {"member": "e⁻ + RuCpH(CO)2 → RuH(CO)2 + Cp⁻", "ωB97M-V": 2.74, "PBE0-D3(BJ)": 2.75, "r²SCAN-D4": 2.8, "B2GP-PLYP-D3(BJ)": 3.16}], "agreement": {"margin": 0.05, "all methods": {"on_each_member's_sign": {"agree": 3, "disagree": 0}, "on_each_pair's_order": {"agree": 2, "disagree": 0, "too_close_to_tell": 1}}, "PBE0-D3(BJ) against ωB97M-V": {"on_each_member's_sign": {"agree": 3, "disagree": 0}, "on_each_pair's_order": {"agree": 2, "disagree": 0, "too_close_to_tell": 1}, "mean_difference": -0.0467, "mean_absolute_difference_as_percent_of_the_mean_size": 2.4, "mean_absolute_difference_in_changes_between_members_as_percent_of_their_mean_size": 14.3}, "r²SCAN-D4 against ωB97M-V": {"on_each_member's_sign": {"agree": 3, "disagree": 0}, "on_each_pair's_order": {"agree": 2, "disagree": 0, "too_close_to_tell": 1}, "mean_difference": 0.0167, "mean_absolute_difference_as_percent_of_the_mean_size": 1.0, "mean_absolute_difference_in_changes_between_members_as_percent_of_their_mean_size": 9.1}, "B2GP-PLYP-D3(BJ) against ωB97M-V": {"on_each_member's_sign": {"agree": 3, "disagree": 0}, "on_each_pair's_order": {"agree": 2, "disagree": 0, "too_close_to_tell": 1}, "mean_difference": 0.307, "mean_absolute_difference_as_percent_of_the_mean_size": 13.8, "mean_absolute_difference_in_changes_between_members_as_percent_of_their_mean_size": 24.7}, "CCSD(T) against ωB97M-V": {"on_each_member's_sign": {"agree": 2, "disagree": 0}, "on_each_pair's_order": {"agree": 0, "disagree": 0, "too_close_to_tell": 1}, "mean_difference": 0.265, "mean_absolute_difference_as_percent_of_the_mean_size": 13.5, "mean_absolute_difference_in_changes_between_members_as_percent_of_their_mean_size": null}}}, {"quantity": "the threshold at 0 K of dissociative ionisation, in eV", "methods_and_checks": ["A threshold is the least energy that an electron has to bring for the parts at rest, with no barrier or resonance calculated, and a negative one means that the step gives out energy. Single points in PySCF, in a triple-zeta basis with diffuse functions (quadruple zeta for CCSD(T)), on ωB97X-D3(BJ) structures, with a shared spin–orbit shift and, unless the value is vertical, zero-point energy. A member may never have been made. Each ion has the lowest form that any start reached. Other isomers weren't searched for, and may lie lower. The check that follows covers only the members that are marked as within it. On 16 measured thresholds of dissociative ionisation (of halomethanes, three hydrides and three carbonyls), ωB97M-V is off by a mean of 0.25 eV (2.1%), which passes the limit of 3% that was set beforehand, as do its trends."], "members": [{"member": "e⁻ + RuCpH → RuH⁺ + Cp + 2 e⁻", "note": "The methods disagree on the spin of RuH⁺: the triplet is lower in ωB97M-V, by up to 0.20 eV. The relaxed RuH⁺ is taken as the quintet in every method. CCSD(T) is unsure, since its triples move it by 0.87 eV for this value.", "ωB97M-V": 11.98, "PBE0-D3(BJ)": 11.87, "r²SCAN-D4": 11.99, "B2GP-PLYP-D3(BJ)": 12.27, "CCSD(T)": 12.23}, {"member": "e⁻ + RuCpH(CO) → RuH(CO)⁺ + Cp + 2 e⁻", "note": "ωB97M-V is 0.44 eV from CCSD(T) for this value, so the main value is unsure. CCSD(T) is unsure, since its triples move it by 0.76 eV for this value.", "ωB97M-V": 11.63, "PBE0-D3(BJ)": 11.67, "r²SCAN-D4": 11.8, "B2GP-PLYP-D3(BJ)": 12.19, "CCSD(T)": 12.07}, {"member": "e⁻ + RuCpH(CO)2 → RuH(CO)2⁺ + Cp + 2 e⁻", "ωB97M-V": 11.86, "PBE0-D3(BJ)": 11.92, "r²SCAN-D4": 11.94, "B2GP-PLYP-D3(BJ)": 12.41}], "agreement": {"margin": 0.05, "all methods": {"on_each_member's_sign": {"agree": 3, "disagree": 0}, "on_each_pair's_order": {"agree": 2, "disagree": 1}}, "PBE0-D3(BJ) against ωB97M-V": {"on_each_member's_sign": {"agree": 3, "disagree": 0}, "on_each_pair's_order": {"agree": 2, "disagree": 0, "too_close_to_tell": 1}, "mean_difference": -0.00333, "mean_absolute_difference_as_percent_of_the_mean_size": 0.6, "mean_absolute_difference_in_changes_between_members_as_percent_of_their_mean_size": 48.6}, "r²SCAN-D4 against ωB97M-V": {"on_each_member's_sign": {"agree": 3, "disagree": 0}, "on_each_pair's_order": {"agree": 2, "disagree": 0, "too_close_to_tell": 1}, "mean_difference": 0.0867, "mean_absolute_difference_as_percent_of_the_mean_size": 0.7, "mean_absolute_difference_in_changes_between_members_as_percent_of_their_mean_size": 45.7}, "B2GP-PLYP-D3(BJ) against ωB97M-V": {"on_each_member's_sign": {"agree": 3, "disagree": 0}, "on_each_pair's_order": {"agree": 2, "disagree": 1}, "mean_difference": 0.467, "mean_absolute_difference_as_percent_of_the_mean_size": 3.9, "mean_absolute_difference_in_changes_between_members_as_percent_of_their_mean_size": 77.1}, "CCSD(T) against ωB97M-V": {"on_each_member's_sign": {"agree": 2, "disagree": 0}, "on_each_pair's_order": {"agree": 1, "disagree": 0}, "mean_difference": 0.345, "mean_absolute_difference_as_percent_of_the_mean_size": 2.9, "mean_absolute_difference_in_changes_between_members_as_percent_of_their_mean_size": 54.3}}}, {"quantity": "the threshold at 0 K of dissociative attachment, with the electron on what remains, in eV", "methods_and_checks": ["A threshold is the least energy that an electron has to bring for the parts at rest, with no barrier or resonance calculated, and a negative one means that the step gives out energy. Single points in PySCF, in a triple-zeta basis with diffuse functions (quadruple zeta for CCSD(T)), on ωB97X-D3(BJ) structures, with a shared spin–orbit shift and, unless the value is vertical, zero-point energy. A member may never have been made. Each ion has the lowest form that any start reached. Other isomers weren't searched for, and may lie lower. Thresholds of attachment aren't checked against measurements."], "members": [{"member": "e⁻ + RuCpH → RuH⁻ + Cp", "note": "In ωB97M-V, RuH⁻ is a mixture of spins (⟨S²⟩ is 2.32, against 2.00 for a pure triplet), and no energy is corrected for that.", "ωB97M-V": 3.09, "PBE0-D3(BJ)": 3.0, "r²SCAN-D4": 2.95, "B2GP-PLYP-D3(BJ)": 3.56, "CCSD(T)": 3.34}, {"member": "e⁻ + RuCpH(CO) → RuH(CO)⁻ + Cp", "note": "The methods disagree on the spin of RuH(CO)⁻: the singlet is lower in r²SCAN-D4, by up to 0.35 eV. The relaxed RuH(CO)⁻ is taken as the triplet in every method. In the reference determinant of B2GP-PLYP-D3(BJ), RuH(CO)⁻ is a mixture of spins (⟨S²⟩ is 2.17, against 2.00 for a pure triplet), which makes B2GP-PLYP-D3(BJ) less sure.", "ωB97M-V": 2.74, "PBE0-D3(BJ)": 2.78, "r²SCAN-D4": 2.96, "B2GP-PLYP-D3(BJ)": 2.99, "CCSD(T)": 2.9}, {"member": "e⁻ + RuCpH(CO)2 → RuH(CO)2⁻ + Cp", "ωB97M-V": 2.99, "PBE0-D3(BJ)": 2.81, "r²SCAN-D4": 2.65, "B2GP-PLYP-D3(BJ)": 2.8}], "agreement": {"margin": 0.05, "all methods": {"on_each_member's_sign": {"agree": 3, "disagree": 0}, "on_each_pair's_order": {"agree": 1, "disagree": 1, "too_close_to_tell": 1}}, "PBE0-D3(BJ) against ωB97M-V": {"on_each_member's_sign": {"agree": 3, "disagree": 0}, "on_each_pair's_order": {"agree": 2, "disagree": 0, "too_close_to_tell": 1}, "mean_difference": -0.0767, "mean_absolute_difference_as_percent_of_the_mean_size": 3.5, "mean_absolute_difference_in_changes_between_members_as_percent_of_their_mean_size": 62.9}, "r²SCAN-D4 against ωB97M-V": {"on_each_member's_sign": {"agree": 3, "disagree": 0}, "on_each_pair's_order": {"agree": 1, "disagree": 1, "too_close_to_tell": 1}, "mean_difference": -0.0867, "mean_absolute_difference_as_percent_of_the_mean_size": 7.9, "mean_absolute_difference_in_changes_between_members_as_percent_of_their_mean_size": 160.0}, "B2GP-PLYP-D3(BJ) against ωB97M-V": {"on_each_member's_sign": {"agree": 3, "disagree": 0}, "on_each_pair's_order": {"agree": 2, "disagree": 1}, "mean_difference": 0.177, "mean_absolute_difference_as_percent_of_the_mean_size": 10.3, "mean_absolute_difference_in_changes_between_members_as_percent_of_their_mean_size": 188.6}, "CCSD(T) against ωB97M-V": {"on_each_member's_sign": {"agree": 2, "disagree": 0}, "on_each_pair's_order": {"agree": 1, "disagree": 0}, "mean_difference": 0.205, "mean_absolute_difference_as_percent_of_the_mean_size": 7.0, "mean_absolute_difference_in_changes_between_members_as_percent_of_their_mean_size": 25.7}}}]}